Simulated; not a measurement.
{"formula": "RhSiTe", "space_group": "P2_1/c", "property": "Seebeck coefficient against doping and temperature", "of": {"carriers": "holes"}, "method": {"name": "Boltzmann equation at a constant relaxation time, on HSE06's bands with spin–orbit coupling, as our own script fitted them to its levels and r²SCAN's", "program": "The DFT code and BoltzTraP2 26.3.1", "known_error": "In our tests on 16 doped crystals with gaps under 1 eV in r²SCAN, it missed 66 measured coefficients by 20 μV/K in the median, and nine in ten by under 70."}, "notes": ["BoltzTraP2 interpolated the bands from 594 k-points that symmetry leaves distinct, and misses further points near the edges by about 5 meV.", "Each mass is that of one parabolic band with as many holes and the same conductivity or Seebeck coefficient. Those are of the holes alone, and count the undoped crystal's own among them.", "The values without an axis are for grains of all orientations side by side. In so low a symmetry the axes are the conductivity's principal ones, which are found anew at each doping and temperature.", "While one sign of carrier conducts, the coefficient depends on how the relaxation time changes with energy, and not on its length. The second set of values has scattering in proportion to the density of states, which in doped crystals missed measurements by more, nearly always falling short, and sometimes had the wrong sign.", "Doping only moves the Fermi level in the static crystal's bands, which is crude at 10²¹ per cm³. Phonon drag and polarons are left out, and whether the crystal can be so doped or so heated isn't calculated."], "caution": "Some of these results are doubtful; see the notes after them.", "structure": {"cell": {"a": 6.38, "b": 6.286, "c": 6.354, "beta": 114.82}, "sites": [["Rh", "4e", 0.2111, 0.0149, 0.2091], ["Si", "4e", 0.142, 0.1475, 0.8341], ["Te", "4e", 0.3395, 0.6193, 0.147]], "relaxed_in": "r²SCAN", "starting_structure": "a calculated one from the Alexandria database"}, "values": {"net_doping_per_cm3": [1e+18, 1e+19, 1e+20, 1e+21], "seebeck_coefficient_microvolt_per_K": {"300 K": [547, 351, 172, 64], "600 K": [658, 460, 269, 110], "900 K": [549, 517, 324, 145]}, "seebeck_coefficient_with_scattering_by_density_of_states_microvolt_per_K": {"300 K": [479, 284, 110, 22], "600 K": [579, 382, 192, 50], "900 K": [311, 437, 249, 83]}, "seebeck_coefficient_by_axis_microvolt_per_K": {"best conducting": {"300 K": [549, 353, 173, 56], "600 K": [654, 456, 264, 102], "900 K": [583, 510, 316, 136]}, "second": {"300 K": [544, 347, 167, 61], "600 K": [652, 454, 263, 105], "900 K": [561, 511, 318, 141]}, "third": {"300 K": [551, 355, 183, 90], "600 K": [691, 494, 304, 139], "900 K": [442, 549, 358, 171]}}, "conductivity_over_relaxation_time_1e18_per_ohm_m_s": {"300 K": [0.08, 0.8, 7.5, 60], "600 K": [0.067, 0.67, 6.5, 54], "900 K": [0.074, 0.56, 5.5, 47]}, "conductivity_over_relaxation_time_by_axis_1e18_per_ohm_m_s": {"best conducting": {"300 K": [0.12, 1.2, 11, 83], "600 K": [0.097, 0.96, 9.3, 74], "900 K": [0.1, 0.79, 7.7, 64]}, "second": {"300 K": [0.095, 0.94, 8.8, 66], "600 K": [0.076, 0.76, 7.3, 58], "900 K": [0.08, 0.62, 6.1, 51]}, "third": {"300 K": [0.029, 0.28, 2.7, 30], "600 K": [0.028, 0.28, 2.8, 29], "900 K": [0.04, 0.28, 2.8, 27]}}, "undoped_seebeck_coefficient_microvolt_per_K": {"600 K": 158, "900 K": 127}, "undoped_seebeck_coefficient_with_scattering_by_density_of_states_microvolt_per_K": {"600 K": -430, "900 K": -182}, "undoped_seebeck_coefficient_by_axis_microvolt_per_K": {"best conducting": {"600 K": 315, "900 K": 246}, "second": {"600 K": 256, "900 K": 169}, "third": {"600 K": -279, "900 K": -142}}, "undoped_conductivity_over_relaxation_time_1e18_per_ohm_m_s": {"600 K": 0.00094, "900 K": 0.044}, "undoped_conductivity_over_relaxation_time_by_axis_1e18_per_ohm_m_s": {"best conducting": {"600 K": 0.0012, "900 K": 0.055}, "second": {"600 K": 0.00098, "900 K": 0.047}, "third": {"600 K": 0.00065, "900 K": 0.032}}, "undoped_carriers_of_each_sign_per_cm3": {"600 K": 7800000000000000.0, "900 K": 4.5e+17}, "fermi_level_below_the_valence_band_top_eV": {"300 K": [-0.1, -0.04, 0.04, 0.18], "600 K": [-0.26, -0.14, -0.02, 0.16], "900 K": [-0.44, -0.28, -0.09, 0.13]}, "conductivity_mass_in_electron_masses": {"300 K": [0.35, 0.35, 0.38, 0.47], "600 K": [0.42, 0.42, 0.43, 0.52], "900 K": [0.5, 0.5, 0.51, 0.6]}, "seebeck_mass_in_electron_masses": {"300 K": [1.5, 1.5, 1.6, 2.2], "600 K": [1.8, 1.8, 1.8, 2.0], "900 K": [1.9, 1.9, 1.9, 1.9]}, "highest_power_factor_over_relaxation_time_1e10_W_per_m_K2_s": {"300 K": 26, "600 K": 69, "900 K": 100}, "doping_at_that_power_factor_per_cm3": {"300 K": 6e+20, "600 K": 6e+20, "900 K": 7e+20}, "seebeck_coefficient_at_that_power_factor_microvolt_per_K": {"300 K": 81, "600 K": 143, "900 K": 167}, "with_a_coefficient_of_at_least_100_microvolt_per_K": {"highest_power_factor_over_relaxation_time_1e10_W_per_m_K2_s": {"300 K": 25}, "doping_at_that_power_factor_per_cm3": {"300 K": 4e+20}, "seebeck_coefficient_at_that_power_factor_microvolt_per_K": {"300 K": 101}}, "gap_of_these_bands_eV": 0.95}, "ground_state": {"method": "r²SCAN", "program": "dft", "energy_above_hull_meV_per_atom": 18, "magnetic_order": "none"}, "notes_on_the_results": {"notes": ["The bands are r²SCAN's, corrected by a fit to HSE06's own levels at 51 k-points. Near the edges the fit misses a point that is left out of it by about 5 meV, on average.", "The bands have a gap of 0.95 eV, against a gap of 0.64 eV in r²SCAN with spin–orbit coupling. HSE06 was made self-consistent on a thin k-mesh, which can widen a narrow gap by about 0.05 eV.", "Within 0.3 eV of their top, the valence bands have maxima at a point near k = (0.14, 0, 0.33) (2 valleys), at a point near k = (0.15, 0.42, −0.54) (4 valleys), at a point near k = (0.5, 0, −0.25) (2 valleys, 0.07 eV lower), at the zone-boundary point k = (0, 0.5, 0.5) (one valley, 0.08 eV lower) and further off at other points. Here k is in the reciprocal axes of the conventional cell. Valleys with a barrier of under 15 meV between them count as one.", "The undoped crystal's own electrons and holes change the coefficient by 10 μV/K or more up to 10¹⁸ per cm³ at 900 K, and the second set's often at heavier doping and lower temperature too. Those values hang on the gap, and on giving electrons and holes the same relaxation time.", "The undoped values hang on the gap, and the coefficient above all on the assumption that electrons and holes have the same relaxation time. At 600 and 900 K the two sets disagree even in its sign, so the bands alone don't settle it. At 600 K they hold only for a perfect crystal, since a real one's defects can outnumber so few carriers. At 300 K the gap is too wide for the sums to give them.", "The highest power factor is sought among the dopings of 10¹⁷ to 10²¹ per cm³ that give the coefficient the carriers' own sign, and leave the Fermi level within 0.5 eV of the gap. At 300 K its coefficient is under 100 μV/K in size, so the carriers' own conduction of heat would leave a poor thermoelectric.", "The remaining notes are on the crystal's structure and ground state.", "Another structure of this formula, one built by analogy in space group Pbca, lies 8 meV per atom below the crystal.", "Without spin–orbit coupling, a narrow gap in r²SCAN of a compound of Sb, Te, Hg or Tl can be too wide as well as too narrow."]}, "run_times": {"this_property": ["r²SCAN+SOC single point with band energies, 11 runs (12 atoms, 96 k-points): from 8 s (bands at 8 k-points) to 60 s (bands at 99 k-points) on 16 vCPUs, summing to 4.8 min.", "Gaussian-process model of a hybrid's correction to the bands, 4 runs: 2 s each on 4 vCPUs (Intel Xeon), summing to 8 s.", "HSE06+SOC single point with band energies, 4 runs (12 atoms, 20 k-points, light settings): from 75 s to 3.6 min (both of those: bands at 12 k-points) on 16 vCPUs, summing to 9.1 min.", "BoltzTraP2, band interpolation and Boltzmann transport (12 atoms, 9 bands, 594 irreducible k-points): 28 s on 4 vCPUs (Intel Xeon).", "BoltzTraP2, band interpolation and search for valleys (12 atoms, 9 bands, 594 irreducible k-points): 23 s on 4 vCPUs (Intel Xeon).", "Together these used 3.8 vCPU-hours."]}}